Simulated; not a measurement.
{"formula": "V2OF5", "space_group": "Pc", "property": "band gap", "method": {"name": "HSE06, without phonons or spin–orbit coupling", "program": "dft", "known_error": "In our tests on seven magnetic oxides of Ti or V, HSE06's gap was 0.9 to 2.2 eV wider than the measured one."}, "notes": ["The least direct gap is taken within one spin.", "Excitations within a partly filled d shell can absorb light far below this gap.", "Coordinates of k are in the reciprocal axes of the conventional cell.", "The remaining notes are on the crystal's structure and ground state.", "r²SCAN+U can choose the wrong magnetic order, or give one to a crystal that really has none."], "values": {"band_gap_eV": 2.66, "gap_type": "indirect", "valence_top_at": "zone-boundary point k = (0.5, 0, 0)", "conduction_bottom_at": "Γ", "least_direct_gap_eV": 2.84, "least_direct_gap_at": "Γ", "sizes_of_the_largest_moments_within_atomic_spheres_μB": {"V": 1.49, "O": 0.16}}, "structure": {"cell": {"a": 5.293, "b": 5.103, "c": 7.413, "beta": 93.36}, "sites": [["V", "2a", 0, 0.0017, 0], ["V", "2a", 0.4735, 0.4825, 0.995], ["O", "2a", 0.217, 0.3036, 0.9602], ["F", "2a", 0.3031, 0.196, 0.5548], ["F", "2a", 0.5097, 0.3935, 0.2518], ["F", "2a", 0.7003, 0.1963, 0.9456], ["F", "2a", 0.79, 0.3083, 0.5496], ["F", "2a", 0.9996, 0.1044, 0.2511]], "relaxed_in": "r²SCAN+U (U = 1 eV on V)", "starting_structure": "a calculated one from the Materials Project"}, "ground_state": {"method": "r²SCAN+U", "program": "dft", "energy_above_hull_meV_per_atom": 6, "band_gap_eV": 1.24, "magnetic_order": "ferromagnetic"}, "notes_on_the_results": {"notes": ["Both edges belong to the majority spin.", "The remaining notes are on the crystal's structure and ground state.", "The crystal lies 6 meV per atom above another structure of this formula, one from the Materials Project in space group P3_2."]}, "run_times": {"this_property": ["HSE06 single point with band energies (16 atoms, 32 k-points, bands at 1 k-point, spin-polarised): 1.9 min on 16 vCPUs (Intel Xeon)."]}}